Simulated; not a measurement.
{"formula": "Fe2Ni5Pd5", "space_group": "C2/m", "property": "magnetocrystalline anisotropy and orbital moments", "method": {"name": "r²SCAN with spin–orbit coupling, in the projected form, by second variation, summed by tetrahedra", "program": "dft", "known_error": "On 20 ferromagnetic metals in our tests, given their measured structures and orders, it had the measured easy direction for 16 and the anisotropy constant within a factor of two for 10, but another order can reverse its sign. r²SCAN has no unique form for spins that can tilt. On 60 random magnets with small cells, in the DFT code but with smearing, older PAW data and coarser k-meshes, the spin–orbit part in its multicollinear form, which we trust less, differed from the projected form's by a median of 21%, and had the other sign for 6. In the projected form, second variation came within 10% of self-consistent runs for 56 of the 58 of those that had both."}, "notes": ["The anisotropy is for 0 K, and includes the dipolar energy. We haven't tested the orbital moments against measurements.", "An element's sites are numbered as they come in the structure.", "The remaining notes are on the crystal's structure and ground state.", "r²SCAN puts the magnetic metals Cr, Fe and Co too low in energy beside many of their compounds, so one that has been made can seem unstable, most of all where that element is among its competing phases.", "r²SCAN can give a metal moments that are too large, or that the real one lacks, and can choose the wrong order."], "caution": "Some of these results are doubtful; see the notes after them.", "structure": {"cell": {"a": 11.116, "b": 3.669, "c": 8.364, "beta": 116.34}, "sites": [["Fe", "4i", 0.4144, 0, 0.7412], ["Ni", "2a", 0, 0, 0], ["Ni", "4i", 0.0728, 0, 0.7466], ["Ni", "4i", 0.1675, 0, 0.4987], ["Pd", "2d", 0, 0.5, 0.5], ["Pd", "4i", 0.2457, 0, 0.2551], ["Pd", "4i", 0.3436, 0, 0.0083]], "relaxed_in": "r²SCAN", "starting_structure": "a calculated one from the Alexandria database"}, "values": {"anisotropy_constant_MJ_per_m3": 0.043, "anisotropy_energy_meV_per_magnetic_atom": 0.0059, "easy_axis": "b", "hard_axis": "[1 0 0.87]", "direction_is_clear_of_the_k_point_error": false, "spin_magnetisation_T": 0.9, "orbital_moments_μB": {"spins along b": {"Fe": 0.054, "Ni1": 0.053, "Ni2": 0.066, "Ni3": 0.056, "Pd1": 0.027, "Pd2": 0.029, "Pd3": 0.027}, "spins along [−0.23 0 1]": {"Fe": 0.057, "Ni1": 0.051, "Ni2": 0.058, "Ni3": 0.054, "Pd1": 0.027, "Pd2": 0.029, "Pd3": 0.029}}}, "ground_state": {"method": "r²SCAN", "program": "dft", "energy_above_hull_meV_per_atom": 52, "magnetic_order": "ferromagnetic"}, "notes_on_the_results": {"notes": ["Spin–orbit coupling is added to the collinear state by second variation. In r²SCAN the spin moments within atomic spheres are Fe 3.34, Ni1 0.94, Ni2 0.88, Ni3 0.84, Pd1 0.33, Pd2 0.28, Pd3 0.31 μB. The magnetic atoms are taken to be those of Fe, Ni1, Ni2 and Ni3.", "The easiest direction comes out as b. Spins along [−0.23 0 1] cost 0.0059 meV per magnetic atom more, and along [1 0 0.87], the hardest, 0.0392. The barrier between the first two is K = 0.043 MJ/m³, to within about 0.028 from the k-points and how they are summed. K is too near its error, so which direction is easier isn't settled.", "In meV per magnetic atom, the energy along [−0.23 0 1] less that along b is made of −0.0022 from spin–orbit coupling in second variation with smearing, −0.0003 from removing the smearing and +0.0084 from the dipolar fields between the atoms (without a sample's shape). Half the change in each element's spin–orbit energy is Fe +0.0028, Ni −0.0238, Pd +0.0195. That splits what two elements cause together equally between them, and would add up to the first part if second order were exact.", "Orbital moments are means over a site's atoms, projected on orthogonalised (Löwdin) atomic orbitals, in second variation, and positive where parallel to the atom's spin.", "The anisotropy field 2|K|/M would be 0.120 T and the hardness 0.26, but no field, magnetic hardness or energy product is given as a value, since K's sign isn't settled.", "The elements' parts nearly cancel, so second variation may be far off a self-consistent result.", "The dipolar part is summed over the spin density of the run without spin–orbit coupling. It leaves out each atom's field on itself, taking an atom to be all the points that lie nearest to it. With touching spheres as the atoms, it would be +0.0083 meV per magnetic atom, in place of +0.0084.", "In its projected form, r²SCAN sees the spin density only along the direction that is being tested, so a tilt of the spins away from that direction has no exchange field.", "The finest k-mesh has 2,304 points. The directions' energies are summed on it by tetrahedra, which have no smearing but converge more slowly with the k-mesh. The density, the spin and orbital moments and the elements' shares have a Gaussian smearing of 0.1 eV. The PAW data and the cutoff, of 561 eV, are the defaults of the DFT code."]}, "run_times": {"this_property": ["r²SCAN single point (12 atoms, 288 k-points, spin-polarised): 53 s on 8 vCPUs (Intel Xeon).", "NumPy and SciPy, dipolar sum over the spin density: 6 s on 8 vCPUs (Intel Xeon).", "r²SCAN single point with force-theorem magnetic anisotropy, continued from the converged state (12 atoms, 288 k-points, 2,304-point k-mesh for the non-self-consistent bands, spin-polarised): 7.4 min on 8 vCPUs (Intel Xeon).", "Together these used 67 vCPU-minutes."]}}